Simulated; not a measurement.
{"formula": "Sr2PtAu3In4", "space_group": "P-4m2", "property": "plasma frequency and Fermi velocity", "method": {"name": "r²SCAN", "program": "The DFT code and BoltzTraP2 26.3.1", "known_error": "In our tests on 28 metals, its plasma frequencies missed the measured ones by 13% in the median and were mostly too high, most of all in the magnets Fe and FeSn, at 1.7 and 2.6 times the measured."}, "notes": ["BoltzTraP2 interpolated the bands from 544 irreducible k-points. The sums over the Fermi surface are at 300 K, without spin–orbit coupling. The plasma frequency is Drude's, unscreened. All electrons are taken to have one mean free path λ, which isn't calculated. Correlations that make electrons heavier are left out."], "values": {"plasma_frequency_eV": 4.86, "rms_fermi_velocity_1e5_m_per_s": 6.92, "resistivity_times_mean_free_path_1e-16_ohm_m2": 15.5, "lowest_plasma_frequency_eV": 3.49, "highest_plasma_frequency_eV": 5.41, "resistivity_times_mean_free_path_along_best_axis_1e-16_ohm_m2": 12.3, "resistivity_times_mean_free_path_along_worst_axis_1e-16_ohm_m2": 32.9}, "structure": {"cell": {"a": 4.719, "c": 11.083}, "sites": [["Sr", "2g", 0, 0.5, 0.2366], ["Pt", "1a", 0, 0, 0], ["Au", "1b", 0.5, 0.5, 0], ["Au", "2g", 0, 0.5, 0.6367], ["In", "1c", 0.5, 0.5, 0.5], ["In", "1d", 0, 0, 0.5], ["In", "2g", 0, 0.5, 0.8812]], "relaxed_in": "r²SCAN", "starting_structure": "a calculated one from the Alexandria database"}, "ground_state": {"method": "r²SCAN", "program": "dft", "energy_above_hull_meV_per_atom": 41, "magnetic_order": "none"}, "notes_on_the_results": {"notes": ["The plasma frequency is 5.41 eV in the ab plane and 3.49 along c, with a root mean square of 4.86. On their own k-mesh, these sums have 0.46 states per eV and atom at the Fermi level.", "The resistivity times λ is 12.3 × 10⁻¹⁶ Ω m² in the ab plane and 32.9 along c, with a harmonic mean of 15.5."]}, "run_times": {"this_property": ["r²SCAN single point with band energies (10 atoms, 196 k-points, bands at 40 k-points): 32 s on 4 vCPUs (AMD EPYC).", "r²SCAN single point with band energies, 6 runs (10 atoms, 196 k-points): from 14 s (bands at 92 k-points) to 49 s (bands at 320 k-points) on 16 vCPUs (AMD EPYC), summing to 3.2 min.", "BoltzTraP2, band interpolation and Boltzmann transport, 4 runs (10 atoms, 8 bands): from 6 s (40 irreducible k-points) to 11 s (544 irreducible k-points) on 4 vCPUs (AMD EPYC), summing to 34 s.", "Together these used 56 vCPU-minutes."]}}